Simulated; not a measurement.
{"subject": "ZnO with Ce on 2.78% of the Zn sites (1.2×10²¹ cm⁻³)", "series": ["Dopants on 2.78% of the Zn sites of ZnO (1.2×10²¹ cm⁻³)", "Ce on Zn in ZnO"], "host": {"name": "ZnO", "space_group": "P6_3mc", "conventional_vectors_ang": {"a": [3.235, 0.0, 0.0], "b": [-1.618, 2.802, 0.0], "c": [0.0, 0.0, 5.212]}, "about": "Its lattice was relaxed beforehand in our DFT code, with r²SCAN.", "conduction_edge_at": "Γ", "valence_edge_at": "Γ"}, "cell": {"about": "One neutral dopant in a periodic cell with the undoped lattice, so the dopants form an ordered array, all of them substitutional, with no pairs, clusters or compensating defects. It doesn't show whether so much can be dissolved, or how much of it would be active in a real sample. In particular, one neutral dopant can't form a negative DX centre by taking another's electron.", "formula": "Zn35O36Ce", "nearest_dopants_apart_ang": 9.7, "vectors_ang": [[9.706, 0.0, 0.0], [4.853, 8.406, 0.0], [0.0, 0.0, 10.423]]}, "structure": {"method": "r²SCAN in VASP 6.6.1 (our patched build), on a k-mesh of 3×3×3, through Γ, with our own optimiser. PBEsol first relaxed 6 starts with no symmetry in a cell of 72 atoms: the dopant on its site, with its neighbours moved out or in, with a bond broken in either of two ways, and shaken. r²SCAN then relaxed the lowest few there, each with the symmetry that it nearly had, and the best once more with no symmetry and a bond stretched. That search was repeated in a cell of 32 atoms, where free electrons cost more, and its best form, if new, was tried too. A form with less symmetry is taken only if it's lower by about 0.03 eV. In r²SCAN, a dopant whose valence differs from the replaced atom's began with a moment, and unless one is given lost it, or was lower without it. A hybrid's own relaxation, which wasn't run, might trap a carrier that this leaves free.", "known_error": "The search can miss a lower form for a dopant with two or more spare electrons. ", "site": "Zn site, beside 4 O", "point_group": "m", "keeps_the_site's_symmetry": false, "dopant's_move_ang": 0.04, "bonds_ang": ["O 2.205", "O 2.205", "O 2.213", "O 2.250"], "moment_bohr_magnetons": 0.95, "the_replaced_atom's_bonds_ang": ["O 1.971", "O 1.971", "O 1.971", "O 1.978"], "atoms_near_the_dopant_ang": ["Ce 0.000 0.000 0.000", "O -1.818 -1.046 -0.680", "O -0.003 2.097 -0.680", "O 1.824 -1.053 -0.680", "O -0.006 0.003 2.250", "O 0.000 0.000 -3.037", "Zn -1.694 -0.974 -2.674", "Zn -0.003 1.954 -2.674", "Zn -3.312 0.007 0.060", "Zn -1.663 2.865 0.060", "Zn 1.693 -0.977 -2.676", "Zn 1.654 2.872 0.058", "Zn -1.661 -2.869 0.058", "Zn 3.319 0.003 0.057", "Zn 1.657 -2.876 0.057", "Zn 1.657 -0.956 2.776", "Zn -1.667 -0.956 2.775", "Zn -0.006 1.922 2.775", "O 3.215 1.861 -0.578", "O -0.004 -3.715 -0.578", "O -3.230 1.865 -0.580", "O 3.210 -0.004 2.023", "O 1.609 -2.778 2.023", "O 1.597 2.791 2.024", "O -1.619 -2.778 2.024", "O -3.223 -0.005 2.028", "O -1.607 2.793 2.028"], "other_forms": [{"energy_over_it_eV": 0.04, "site": "Zn site, beside 4 O", "point_group": "3m", "keeps_the_site's_symmetry": true, "dopant's_move_ang": 0.01, "bonds_ang": ["O 2.206", "O 2.206", "O 2.206", "O 2.246"], "moment_bohr_magnetons": 0.94}, {"energy_over_it_eV": 0.2, "site": "Zn site, beside 4 O", "point_group": "3m", "keeps_the_site's_symmetry": true, "dopant's_move_ang": 0.07, "bonds_ang": ["O 2.193", "O 2.193", "O 2.193", "O 2.242"], "moment_bohr_magnetons": 0.87}], "notes": ["Another site or form lies close, and the other methods might prefer it."]}, "lattice_strain": {"method": "r²SCAN in VASP 6.6.1 (our patched build): the doped cell's stress, less the undoped cell's and corrected for the plane waves' cutoff and the forces left on its atoms, over the host's stiffness. This is the strain that would free the cell, to first order, averaged over the dopant's orientations. It includes the free carriers' own effect. The bands below are at the undoped lattice, and the gap's further change is the undoped host's under this strain, in r²SCAN.", "known_error": "Against measured lattices, for 17 dopants in Si, Ge, diamond, GaAs, GaSb and two oxides, the median error in the strain over the dopants' density was 0.25 Å³, or 9%, with every sign right, which passed our check. In those oxides, Nb's in SrTiO₃ was 1% too large, and Sn's in In₂O₃ 37% too small. It has no layered host.", "mean_linear_strain_percent": 0.652, "by_axis_percent": {"across c": 0.743, "along c": 0.469}, "linear_strain_over_the_dopants'_density_ang3": 5.54, "gap's_further_change_eV": -0.026}, "bands": {"method": "Each method is a self-consistent run in VASP 6.6.1 (our patched build) on the structure above, with a Gaussian smearing of 0.08 eV and no spin–orbit coupling. Our own script unfolds its orbitals by projecting them on the host's Bloch states. A doped cell's band edge is where most of the weight of the host's edge state has gone, so the dopant's own states may lie in the gap beyond it. Where the dopant splits degenerate states, an edge or valley is the mean of those that fold onto one k-point of the cell. Changes are from the same cell with no dopant, and an edge's own shift is against the mean potential at the cores of the host's atoms beyond the dopant's neighbours. A share on an atom is that of the weight within all the atoms' spheres. Carriers count as free where over half of their orbital (or 35%, if that gives a whole number of them) lies on the host's few states nearest the edge, or nearly all on its nearest dozen, and the edge itself holds some. Two filled orbitals that share one such state evenly count as one. The plane waves reach 430 eV, with the PAW files Ce_GW, O_GW and Zn_GW. The undoped host's Fermi surface for that many carriers comes from fine k-meshes of its primitive cell, in the same method, at 0 K, and gives the rigid bands' values. The unfolded band's shift and slope at one pair of k-points then give the values with the dopant, and those with the same carriers in a uniform background in its place. Those points lie away from the array's Bragg planes, on HSE06's surface for the nearest of 0.5, 1, 2 or 3 carriers in the cell. An ordered array also slows an orbital just by mixing in the host's states that it folds nearby, as a random alloy wouldn't. So the slope is divided by that which the same mixture of up to 14 of the nearest would have in the rigid bands. The Fermi level and the edges keep the array's repulsion between those states, except among nearly level ones, whose mean is taken. The optical mass is ne²/ε₀ωp², with ωp unscreened, so a measured plasma edge lies lower by about √ε∞. It has no enhancement by phonons. None of these functionals has the carriers' dynamical screening, which narrows a real doped crystal's gap, and only the hybrid has part of their exchange. The absorption edge is the lowest vertical transition that the carriers don't block, whether or not it's allowed, with no excitons or band tails. The band that holds no carriers is taken to shift as its edge does. The array folds host states near the conduction edge onto each other, and the dopant's self-consistent potential mixes them. The scattering potential is the root-mean-square matrix element between those that first become nearly level, about 1.05 eV from the edge and 0.60 Å⁻¹ apart, times the cell's volume. Where a second band is nearly level at the same wavevector, the mean includes the element with it too, which may be zero by symmetry. In the Born approximation the rate of scattering between them goes as its square. It isn't a mobility, and says nothing of scattering between other states. It's left out where the dopant mixes them strongly with further levels. Levels are from the doped cell's valence edge, and their ranges are over the k-points that were run. The dopant's own are the states with over a quarter of their weight on it, within the energies that were looked at.", "known_error": "The masses missed our check against measured plasma energies: for 10 pairs of host and dopant, HSE06's median error was 32%, and the meta-GGAs' 19 to 34%. In HSE06, Mo in In₂O₃ got no mass, and counts as a miss. P in Ge was within 1%, Sn in In₂O₃ about 10% too light, C in GaAs 45% too heavy, and Nb in SrTiO₃ 65% too light. Two labs' masses for Al in ZnO themselves differ by a factor of 1.8. The rise of the absorption edge, or of the Fermi level over the valence edge, missed our check: for 10 donors in oxides and GaN, HSE06's was always above the measured one, by a median of 0.24 eV, or 82%, and the meta-GGAs' by 0.23 to 0.29 eV. It had the right order in 39 of the 41 pairs of one lab's samples that differ by over 0.05 eV. The gap's narrowing by carriers missed our check: for Si in β-Ga₂O₃ and Zn in GaAs, HSE06 gave only about 12% of that inferred from measurements, and the meta-GGAs about 5%. Which of a dopant's carriers are bound, and its own levels, weren't checked against measurements, and one dopant in a cell can't be a mixture of charge states. Mo on 6.25% of In₂O₃'s In sites has no free electrons here in HSE06, though measured Mo-doped films have 2 to 5×10²⁰ cm⁻³. In our tests on F in ZnO and Al in Si, a cutoff of 620 eV with finer grids moved the meta-GGAs' change of gap, Fermi level and mass by at most 1%. For Al in 54 atoms of Si, a finer k-mesh moved HSE06's by 3%, 1% and under 1%. The array's shape matters. For 147 dopants in two shapes of cell, scaled to one concentration, r²SCAN's change of gap differed by a median of 0.012 eV (28% of it), and for one in ten by over 0.04 eV, or more than its own size. Between two shapes of cell, for 120 donors and acceptors in r²SCAN, the dopant's effect on the Fermi level differed by a median of 0.006 eV (2% of its depth), and for one in ten by over 0.04 eV (9%). Its effect on the mass differed by under 4% of the mass for nine in ten. ", "HSE06, a screened hybrid": {"k_mesh": "2×2×2, shifted off Γ", "spin": "It was started with a moment, and the array's moments are all parallel. An edge's level is the two spins' mean.", "outcome": "Each dopant gives 1 free electron to the host's conduction band, or 1.2×10²¹ cm⁻³.", "moment_bohr_magnetons": {"in_the_dopant's_sphere": 0.86, "in_its_neighbours'": -0.04}, "undoped_gap_eV": 2.514, "gap_change_eV": -0.007, "conduction_edge": {"shift_eV": -0.027, "weight_kept_percent": 79, "on_the_dopant_percent": 11.0, "split_in_the_majority_spin_between": [{"shift_eV": -0.704, "weight_percent": 15}, {"shift_eV": 0.073, "weight_percent": 79}], "minority_spin_over_majority_eV": -0.199}, "valence_edge": {"shift_eV": -0.02, "weight_kept_percent": 90, "on_the_dopant_percent": 0.1, "minority_spin_over_majority_eV": -0.011}, "free_electrons": {"with_the_dopant": {"fermi_level_above_the_conduction_edge_eV": 1.148, "fermi_level_above_the_valence_edge_eV": 3.655, "absorption_edge's_rise_eV": 1.267, "optical_mass_in_electron_masses": 0.442, "unscreened_plasma_energy_eV": 1.91}, "undoped_in_a_uniform_background": {"gap_change_eV": -0.136, "fermi_level_above_the_conduction_edge_eV": 1.214, "absorption_edge's_rise_eV": 1.219, "optical_mass_in_electron_masses": 0.437, "unscreened_plasma_energy_eV": 1.93}, "undoped_with_rigid_bands": {"fermi_level_above_the_conduction_edge_eV": 1.175, "absorption_edge's_rise_eV": 1.316, "optical_mass_in_electron_masses": 0.447, "optical_mass_by_axis": {"across c": 0.453, "along c": 0.435}, "unscreened_plasma_energy_eV": 1.9, "states_at_the_fermi_level_per_eV_cm3": 1.9e+21}}, "band_at_the_fermi_surface": {"slope_over_the_undoped_band's": 1.01, "with_only_the_seven_nearest_put_down_to_the_array": 1.01, "with_the_array's_own_slowing": 0.99, "weight_kept_percent": 93, "on_the_dopant_percent": 2.5, "mostly_in_its_shell": "f", "on_the_replaced_atom_when_undoped_percent": 1.3}, "scattering_potential_for_electrons_eV_ang3": 63.0, "impurity_bands_in_the_gap": [{"spin": "majority", "mean_eV": 1.9, "range_eV": [1.83, 1.92], "filled_percent": 100, "on_the_dopant_percent": 91, "on_its_neighbours_percent": 3, "can_hold_electrons": 1}], "dopant's_own_levels": [{"shell": "f", "lies": "in the gap", "spin": "majority", "mean_eV": 1.9, "range_eV": [1.86, 1.92], "filled_percent": 100, "on_the_dopant_percent": 91}], "energies_looked_at_eV": [-1.2, 6.0]}, "r²SCAN, a meta-GGA": {"k_mesh": "4×4×4, shifted off Γ", "spin": "It was started with a moment, and the array's moments are all parallel. An edge's level is the two spins' mean.", "outcome": "Each dopant gives 1 free electron to the host's conduction band, or 1.2×10²¹ cm⁻³.", "moment_bohr_magnetons": {"cell": 0.93, "in_the_dopant's_sphere": 0.81, "in_its_neighbours'": -0.03}, "undoped_gap_eV": 1.232, "gap_change_eV": 0.046, "conduction_edge": {"shift_eV": 0.038, "weight_kept_percent": 93, "on_the_dopant_percent": 1.7, "minority_spin_over_majority_eV": 0.01}, "valence_edge": {"shift_eV": -0.008, "weight_kept_percent": 89, "on_the_dopant_percent": 0.1, "minority_spin_over_majority_eV": 0.0}, "free_electrons": {"undoped_in_a_uniform_background": {"gap_change_eV": -0.025, "fermi_level_above_the_conduction_edge_eV": 1.222, "absorption_edge's_rise_eV": 1.332, "optical_mass_in_electron_masses": 0.469, "unscreened_plasma_energy_eV": 1.86}, "undoped_with_rigid_bands": {"fermi_level_above_the_conduction_edge_eV": 1.216, "absorption_edge's_rise_eV": 1.35, "optical_mass_in_electron_masses": 0.47, "optical_mass_by_axis": {"across c": 0.477, "along c": 0.457}, "unscreened_plasma_energy_eV": 1.86, "states_at_the_fermi_level_per_eV_cm3": 2e+21}, "rigid_bands'_change_with_spin_orbit_coupling": {"fermi_level's_depth_eV": 0.001, "optical_mass_percent": 0}}, "energies_looked_at_eV": [-1.1, 4.8], "notes": ["We couldn't follow the unfolded band at the sampled k-points, where the dopant mixes strongly with it or another band crosses it, so it's given no Fermi level or mass."]}, "TASK, a meta-GGA made for band gaps": {"k_mesh": "4×4×4, shifted off Γ", "spin": "It was started with a moment, and the array's moments are all parallel. An edge's level is the two spins' mean.", "outcome": "Each dopant gives 1 free electron to the host's conduction band, or 1.2×10²¹ cm⁻³.", "moment_bohr_magnetons": {"cell": 0.98, "in_the_dopant's_sphere": 0.89, "in_its_neighbours'": -0.04}, "undoped_gap_eV": 2.069, "gap_change_eV": 0.0, "conduction_edge": {"shift_eV": -0.003, "weight_kept_percent": 93, "on_the_dopant_percent": 1.9, "minority_spin_over_majority_eV": 0.022}, "valence_edge": {"shift_eV": -0.003, "weight_kept_percent": 89, "on_the_dopant_percent": 0.1, "minority_spin_over_majority_eV": 0.0}, "free_electrons": {"undoped_in_a_uniform_background": {"gap_change_eV": -0.068, "fermi_level_above_the_conduction_edge_eV": 1.15, "absorption_edge's_rise_eV": 1.22, "optical_mass_in_electron_masses": 0.458, "unscreened_plasma_energy_eV": 1.88}, "undoped_with_rigid_bands": {"fermi_level_above_the_conduction_edge_eV": 1.139, "absorption_edge's_rise_eV": 1.277, "optical_mass_in_electron_masses": 0.46, "optical_mass_by_axis": {"across c": 0.467, "along c": 0.446}, "unscreened_plasma_energy_eV": 1.88, "states_at_the_fermi_level_per_eV_cm3": 2e+21}}, "dopant's_own_levels": [{"shell": "f", "lies": "in the conduction band", "spin": "majority", "mean_eV": 3.09, "range_eV": [2.96, 3.19], "filled_percent": 94, "on_the_dopant_percent": 90}, {"shell": "f", "lies": "in the conduction band", "spin": "majority", "mean_eV": 4.13, "range_eV": [3.64, 4.61], "filled_percent": 0, "on_the_dopant_percent": 88}, {"shell": "f", "lies": "in the conduction band", "spin": "minority", "mean_eV": 4.9, "range_eV": [4.34, 5.8], "filled_percent": 0, "on_the_dopant_percent": 85}], "energies_looked_at_eV": [-1.2, 5.6], "notes": ["We couldn't follow the unfolded band at the sampled k-points, where the dopant mixes strongly with it or another band crosses it, so it's given no Fermi level or mass."]}, "LAK, a meta-GGA made for gaps and bonding": {"k_mesh": "4×4×4, shifted off Γ", "spin": "It was started with a moment, and the array's moments are all parallel. An edge's level is the two spins' mean.", "outcome": "Each dopant gives 1 free electron to the host's conduction band, or 1.2×10²¹ cm⁻³.", "moment_bohr_magnetons": {"cell": 1.0, "in_the_dopant's_sphere": 0.97, "in_its_neighbours'": -0.03}, "undoped_gap_eV": 1.465, "gap_change_eV": 0.066, "conduction_edge": {"shift_eV": 0.057, "weight_kept_percent": 93, "on_the_dopant_percent": 1.7, "minority_spin_over_majority_eV": 0.012}, "valence_edge": {"shift_eV": -0.009, "weight_kept_percent": 89, "on_the_dopant_percent": 0.1, "minority_spin_over_majority_eV": 0.0}, "free_electrons": {"undoped_in_a_uniform_background": {"gap_change_eV": -0.009, "fermi_level_above_the_conduction_edge_eV": 1.185, "absorption_edge's_rise_eV": 1.309, "optical_mass_in_electron_masses": 0.469, "unscreened_plasma_energy_eV": 1.86}, "undoped_with_rigid_bands": {"fermi_level_above_the_conduction_edge_eV": 1.181, "absorption_edge's_rise_eV": 1.315, "optical_mass_in_electron_masses": 0.469, "optical_mass_by_axis": {"across c": 0.475, "along c": 0.458}, "unscreened_plasma_energy_eV": 1.86, "states_at_the_fermi_level_per_eV_cm3": 2e+21}}, "dopant's_own_levels": [{"shell": "f", "lies": "in the conduction band", "spin": "majority", "mean_eV": 2.54, "range_eV": [2.45, 2.59], "filled_percent": 99, "on_the_dopant_percent": 89}, {"shell": "f", "lies": "in the conduction band", "spin": "majority", "mean_eV": 4.08, "range_eV": [3.47, 4.66], "filled_percent": 0, "on_the_dopant_percent": 80}, {"shell": "f", "lies": "in the conduction band", "spin": "minority", "mean_eV": 4.91, "range_eV": [4.3, 6.21], "filled_percent": 0, "on_the_dopant_percent": 75}], "energies_looked_at_eV": [-1.1, 5.0], "notes": ["We couldn't follow the unfolded band at the sampled k-points, where the dopant mixes strongly with it or another band crosses it, so it's given no Fermi level or mass."]}}, "run_times": ["PBEsol relaxation of a doped cell in VASP, 8 runs (72 atoms): 656 to 2,514 s each on 16 vCPUs (AMD EPYC, Intel Xeon).", "a relaxation of a doped cell in VASP, with no result as it stopped with an error: 1,957 s on 16 vCPUs (AMD EPYC).", "r²SCAN relaxation of a doped cell in VASP, 12 runs (32 to 72 atoms): 675 to 9,201 s each on 32 vCPUs (AMD EPYC, Intel Xeon).", "PBEsol relaxation of a doped cell in VASP, 6 runs (32 atoms): 255 to 1,463 s each on 8 vCPUs (AMD EPYC, Intel Xeon).", "r²SCAN relaxation of a doped cell in VASP, 6 runs (32 atoms): 973 to 10,771 s each on 16 vCPUs (AMD EPYC, Intel Xeon).", "r²SCAN stress of the doped cell in VASP (72 atoms): 10,034 s on 32 vCPUs (AMD EPYC).", "r²SCAN stress of the undoped cell in VASP (72 atoms): 1,327 s on 16 vCPUs (AMD EPYC).", "r²SCAN bands of the doped cell in VASP (72 atoms): 4,384 s on 32 vCPUs (AMD EPYC).", "r²SCAN bands of the undoped cell in VASP (72 atoms): 397 s on 32 vCPUs (AMD EPYC).", "r²SCAN bands of the undoped cell with carriers in a uniform background in VASP (72 atoms): 631 s on 32 vCPUs (AMD EPYC).", "TASK bands of the doped cell in VASP (72 atoms): 4,739 s on 32 vCPUs (AMD EPYC).", "TASK bands of the undoped cell in VASP (72 atoms): 701 s on 32 vCPUs (AMD EPYC).", "TASK bands of the undoped cell with carriers in a uniform background in VASP (72 atoms): 795 s on 32 vCPUs (AMD EPYC).", "LAK bands of the doped cell in VASP (72 atoms): 4,391 s on 32 vCPUs (AMD EPYC).", "LAK bands of the undoped cell in VASP (72 atoms): 556 s on 32 vCPUs (AMD EPYC).", "LAK bands of the undoped cell with carriers in a uniform background in VASP (72 atoms): 616 s on 32 vCPUs (AMD EPYC).", "HSE06 bands of the doped cell in VASP (72 atoms): 20,128 s on 32 vCPUs (AMD EPYC).", "HSE06 bands of the undoped cell in VASP (72 atoms): 3,887 s on 32 vCPUs (Intel Xeon).", "HSE06 bands of the undoped cell with carriers in a uniform background in VASP (72 atoms): 5,022 s on 32 vCPUs (AMD EPYC)."]}